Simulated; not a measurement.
{"formula": "Tl3La2USe6", "space_group": "C2/m", "property": "magnetic ground state among collinear orders", "method": {"name": "r²SCAN+rVV10", "program": "dft", "known_error": "On compounds of Ce, Yb and the actinides in our tests, it told rightly whether a magnet has a net moment or is an antiferromagnet in 29 of 41, and gave moments to 30 of 43 that have no magnetic order. Its competing phases and elements may have used any of our builds. Put on one zero, their energies agreed within 0.13 meV per atom in nine of ten, but about one magnetic run in fifty ended in another state."}, "notes": ["The moments are spins alone, and a site's is that within a sphere whose radius is about 0.4 of its atom's shortest bond.", "The values with spin–orbit coupling rest on a further run, with no atom moved and the spins started along c. All the others leave it out. A small change in an actinide's spin doesn't show that the coupling matters little.", "A partly filled 5f shell has several states in r²SCAN, and a calculation can end in one that is up to 0.1 eV per atom above the lowest, with another gap and another ranking of the magnetic orders.", "The moments on uranium are the spins alone, without the orbital moment, which opposes the spin and is usually as large or larger. The real moments on uranium, and their order, may be quite different, or they may vanish.", "r²SCAN puts the filled 5f levels of uranium too high and the empty ones too low, so the real gap may be much wider than r²SCAN's."], "caution": "Some of these results are doubtful; see the notes after them.", "values": {"magnetic_order": "antiferromagnetic", "kind_of_order_is_decided_in_this_method": true, "net_moment_μB_per_formula_unit": 0.0, "site_moments_μB": {"U": [2.62, -2.62]}, "with_spin_orbit": {"sizes_of_spin_moments_μB": {"U": 2.48}}, "without_it_on_the_same_k_points": {"sizes_of_spin_moments_μB": {"U": 2.62}}, "list_of_orders": [{"order": "the ground state's order (spins opposed in 2/3 of the U–U pairs at 7.52 Å and none at 8.05 Å)", "energy_meV_per_magnetic_atom": -10.5}, {"order": "spins opposed in 2/3 of the U–U pairs at 7.52 Å and all at 8.05 Å", "energy_meV_per_magnetic_atom": -10.4}, {"order": "spins opposed in none of the U–U pairs at 7.52 Å and all at 8.05 Å", "energy_meV_per_magnetic_atom": -0.5}, {"order": "parallel spins", "energy_meV_per_magnetic_atom": 0}]}, "structure": {"cell": {"a": 7.524, "b": 13.029, "c": 8.036, "beta": 108.18}, "sites": [["Tl", "2a", 0, 0, 0], ["Tl", "4g", 0, 0.3324, 0], ["La", "4h", 0, 0.1666, 0.5], ["U", "2d", 0, 0.5, 0.5], ["Se", "4i", 0.2449, 0, 0.7151], ["Se", "8j", 0.2345, 0.3366, 0.7131]], "relaxed_in": "r²SCAN+rVV10", "starting_structure": "a calculated one from the Alexandria database"}, "ground_state": {"method": "r²SCAN+rVV10", "program": "dft", "energy_above_hull_meV_per_atom": 19}, "notes_on_the_results": {"notes": ["By their coarse meshes of k-points, the list's energies can be several meV off.", "Spins are opposed in 2/3 of the U–U pairs at 7.52 Å and in none at 8.04 Å. The spins form alternating (110) layers, 6.3 Å apart. With its spins parallel, the net moment is 3.00 μB per formula unit, which counts the spin outside the spheres too.", "This is the lowest state found from seven collinear starts. The list's distances and energies, per U, are from rougher runs with fewer k-points, on the structure relaxed from parallel spins. With the two compared states relaxed and with the full k-points, this state lies 10.5 meV per U below parallel spins. The list leaves out further states, from −1.3 up.", "The ground state's band edges weren't searched for again with spin–orbit coupling, so its gap with that may be too wide."]}}